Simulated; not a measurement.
{"formula": "Na2LiGaI4", "space_group": "P2/m", "property": "effective masses", "method": {"name": "r²SCAN+rVV10 without spin–orbit coupling or phonons, as the bare bands' conductivity masses, averaged over each edge's carriers at 300 K", "program": "The DFT code and BoltzTraP2 26.3.1", "known_error": "In our tests against HSE06 with spin–orbit coupling, r²SCAN's mean masses were 8% off for the electrons of 12 semiconductors and 13% off for the holes of nine, which were mostly too light."}, "notes": ["A carrier's mass is the harmonic mean over directions.", "The distance to the next band is the least at one k-point, among the states within 0.1 eV of the edge.", "Spin–orbit coupling on its heavy atoms can change the masses markedly.", "Coordinates of k are in the reciprocal axes of the conventional cell.", "The remaining notes are on the crystal's structure and ground state.", "The gap of a halide in r²SCAN+rVV10 is typically 25 to 35% too narrow, by our tests."], "structure": {"cell": {"a": 7.754, "b": 4.479, "c": 7.825, "beta": 109.31}, "sites": [["Na", "1a", 0, 0, 0], ["Na", "1f", 0, 0.5, 0.5], ["Li", "1e", 0.5, 0.5, 0], ["Ga", "1g", 0.5, 0, 0.5], ["I", "2m", 0.2582, 0, 0.7639], ["I", "2n", 0.2508, 0.5, 0.2374]], "relaxed_in": "r²SCAN+rVV10", "starting_structure": "a calculated one from the Alexandria database"}, "values": {"electron_mass_mₑ": 0.48, "electron_masses_by_direction_mₑ": {"along b": 0.31, "along c": 0.4, "normal to the bc plane": 1.9}, "electron_density_of_states_mass_mₑ": 0.83, "effective_density_of_conduction_states_at_300_K_per_cm3": 1.9e+19, "conduction_bottom_at": "zone-boundary point k = (0.5, 0, 0)", "distance_to_the_next_conduction_band_eV": 0.28, "hole_mass_mₑ": 1.3, "hole_masses_by_direction_mₑ": {"at 17° from the normal to the ab plane": 0.69, "along b": 1.4, "at 17° from a": 5.2}, "hole_density_of_states_mass_mₑ": 3.3, "effective_density_of_valence_states_at_300_K_per_cm3": 1.5e+20, "valence_top_at": "near k = (0, 0.14, 0.5)", "distance_to_the_next_valence_band_eV": 1.14}, "ground_state": {"method": "r²SCAN+rVV10", "program": "dft", "energy_above_hull_meV_per_atom": 58, "magnetic_order": "none"}, "run_times": {"this_property": ["r²SCAN+rVV10 single point with band energies, 5 runs (8 atoms, 36 k-points): from 8 s (bands at 72 k-points) to 16 s (bands at 320 k-points) on 16 vCPUs (Intel Xeon), summing to 60 s.", "r²SCAN+rVV10 single point with band energies, 2 runs (8 atoms, 36 k-points): 5 s (bands at 1 k-point) and 8 s (bands at 37 k-points) on 4 vCPUs (AMD EPYC).", "BoltzTraP2, band interpolation and Boltzmann transport (8 atoms, 4 bands, 631 irreducible k-points): 23 s on 4 vCPUs (AMD EPYC).", "Together these used 18 vCPU-minutes."]}}